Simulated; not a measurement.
{"formula": "YMnSn2", "space_group": "Pbam", "property": "orbital make-up of the electronic states", "method": {"name": "r²SCAN, with Löwdin's projections of the states", "program": "our DFT code", "known_error": "In our tests on 61 crystals, our DFT code and VASP agreed within 0.05 eV on a centre and 1 point on a share nine times in ten, but another choice of orbitals often changes a share by 10 to 60% of itself, and typically moves a centre by 0.1 eV, or by 0.3 for an early metal's d and 0.7 for a metal's p."}, "notes": ["Our DFT code projects the states on free atoms' orbitals, made orthogonal by Löwdin's method, and our own script averages over energy, so counts and shares are approximate.", "A shell's centre is the mean energy of the middle 80% of its filled states, over all its element's atoms, and its marks are the means around their 10% and 90% points. Its count includes its share of the bonds, so a formally empty shell has one too.", "Energies are from the Fermi level, and states are counted down to −12 eV, or −17 for Y 4d, Sn 5s and Sn 5p. A shell may have gaps between its marks, so its centre is a mean and needn't be a level. Weight in a distant band can pull a mark far out, and the centre too.", "Densities of states are of both spins, and are converged to about 5%, except beside narrow peaks and in dips. Those at the Fermi level are averaged over about 0.1 eV, so beside a steep edge they take in its tail.", "The rest of the states lies in shells that aren't named, such as most elements' outer s, or in no orbital, as between the atoms. Most metals' empty p shells aren't projected on, so their neighbours' counts and shares take in part of that weight.", "The d shell of Y is wide enough to take in part of the neighbours' states, so its weight in the filled states and at the Fermi level can be too high.", "These states are calculated without spin–orbit coupling, which would split Sn 5p.", "The remaining notes are on the crystal's structure and ground state.", "r²SCAN can give a metal moments that are too large, or that the real one lacks, and can choose the wrong order."], "values": {"filled_shells": {"Y 4d": {"electrons_per_atom": 2.2, "centre_eV": -2.22, "lower_mark_eV": -6.7, "upper_mark_eV": -0.4}, "Mn 3d": {"electrons_per_atom": 5.5, "centre_eV": -3.27, "lower_mark_eV": -4.3, "upper_mark_eV": -1.3}, "Sn 5s": {"electrons_per_atom": 1.4, "centre_eV": -7.55, "lower_mark_eV": -9.6, "upper_mark_eV": -3.5}, "Sn 5p": {"electrons_per_atom": 3.0, "centre_eV": -2.69, "lower_mark_eV": -6.0, "upper_mark_eV": -0.8}}, "states_at_the_fermi_level_per_eV_per_atom": 0.47, "mean_states_per_eV_per_atom_in_ranges_from_the_fermi_level": {"−1.5 to 0 eV": 0.57, "−0.3 to 0 eV": 0.44, "0 to 0.3 eV": 0.53, "0 to 1.5 eV": 0.62}, "shares_at_the_fermi_level_percent": {"Y 4d": 33, "Sn 5p": 31, "Mn 3d": 27, "Sn 5s": 3, "the rest": 6}, "states_at_the_fermi_level_per_eV_per_atom_of_its_element": {"Y 4d": 0.62, "Mn 3d": 0.51, "Sn 5s": 0.029, "Sn 5p": 0.29}}, "structure": {"cell": {"a": 10.669, "b": 11.708, "c": 8.902}, "sites": [["Y", "4g", 0.1651, 0.1797, 0], ["Y", "8i", 0.1709, 0.4517, 0.2478], ["Mn", "4e", 0, 0, 0.2441], ["Mn", "8i", 0.0836, 0.753, 0.2487], ["Sn", "4g", 0.0403, 0.6188, 0], ["Sn", "4g", 0.1305, 0.8985, 0], ["Sn", "4h", 0.0354, 0.6205, 0.5], ["Sn", "4h", 0.1216, 0.9032, 0.5], ["Sn", "8i", 0.1687, 0.1804, 0.3402]], "relaxed_in": "r²SCAN", "starting_structure": "a calculated one from the Materials Project"}, "ground_state": {"method": "r²SCAN", "program": "our DFT code", "energy_above_hull_meV_per_atom": 0, "magnetic_order": "ferromagnetic"}, "notes_on_the_results": {"notes": ["Within 1.5 eV of the Fermi level the density of states, per eV and atom and averaged over about 0.1 eV, is highest (0.89) at the upper end of that range. Within 1.5 eV of the Fermi level it is lowest (0.40) at +0.45 eV."]}, "run_times": {"this_property": ["Our DFT code, r²SCAN single point with density of states (48 atoms, 48 k-points, 288-point k-mesh for the density of states, spin-polarised): 35 min on 16 vCPUs (Intel Xeon)."]}}